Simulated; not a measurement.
{"formula": "RbInSb", "space_group": "C2/m", "property": "relaxed structure and formation energy", "method": {"name": "r²SCAN+rVV10", "program": "dft", "known_error": "On compounds with a large volume per atom in our tests, it missed measured formation enthalpies by 0.06 eV per atom and volumes by 1.7% on average. Its competing phases and elements may have used any of our builds. Put on one zero, their energies agreed within 0.13 meV per atom in nine of ten, but about one magnetic run in fifty ended in another state."}, "notes": ["A learned potential took the relaxation's first steps, and DFT finished it. No distortion of lower symmetry was looked for, except any that an order of spins or orbitals brings, so the crystal may be unstable against one.", "The values with spin–orbit coupling rest on a further run, with no atom moved. All the others leave it out.", "The hull is built from a list of measured and predicted phases of these elements, in the same method. Most of those were relaxed by a learned potential and then loosely by DFT, which in a few left the potential's cell as it was.", "The formation energy is relative to bcc Rb, fcc In and rhombohedral Sb.", "Our list of phases has no other structure of this formula, so none was compared."], "caution": "Some of these results are doubtful; see the notes after them.", "values": {"formation_energy_eV_per_atom": -0.509, "energy_above_hull_meV_per_atom": 0, "cohesive_energy_eV_per_atom": 2.6, "band_gap_eV": 0.3, "gap_is_direct": false, "least_direct_gap_eV": 0.53, "density_g_per_cm3": 5.1, "volume_Å3_per_atom": 34.92, "magnetic_order": "none", "formation_energy_with_spin_orbit_eV_per_atom": -0.511, "band_gap_with_spin_orbit_eV": 0.26, "least_direct_gap_with_spin_orbit_eV": 0.47, "dimensions_of_bonding": 3, "is_polar": false, "nearest_neighbours_Å": {"In–Sb": 2.92, "Rb–Sb": 3.48}, "neighbours": {"Rb": "5 Sb (1 at 3.48, 2 at 3.63 and 2 at 3.87 Å), 1 Rb at 3.65 Å and 4 In (2 at 3.80 and 2 at 3.99 Å)", "In": "3 Sb (2 at 2.92 and 1 at 2.97 Å), 1 In at 3.00 Å and 4 Rb (2 at 3.80 and 2 at 3.99 Å) [2 more In at 3.95 Å]", "Sb": "3 In (2 at 2.92 and 1 at 2.97 Å) and 5 Rb (1 at 3.48, 2 at 3.63 and 2 at 3.87 Å)"}, "lowest_mixture_of_other_formulas": [{"formula": "Rb2In2Sb3", "space_group": "P2_1/c", "share_of_atoms": 0.556, "formation_energy_eV_per_atom": -0.493, "structure_is_from": "the Materials Project"}, {"formula": "Rb3InSb2", "space_group": "Ibam", "share_of_atoms": 0.286, "formation_energy_eV_per_atom": -0.56, "structure_is_from": "OQMD"}, {"formula": "RbIn4", "space_group": "I4/mmm", "share_of_atoms": 0.159, "formation_energy_eV_per_atom": -0.235, "structure_is_from": "the Materials Project"}], "energy_above_that_mixture_meV_per_atom": -37}, "structure": {"cell": {"a": 12.128, "b": 4.599, "c": 8.803, "beta": 121.42}, "sites": [["Rb", "4i", 0.0616, 0, 0.3499], ["In", "4i", 0.3625, 0, 0.9554], ["Sb", "4i", 0.2976, 0, 0.2369]], "relaxed_in": "r²SCAN+rVV10", "before_relaxation": {"source": "a calculated one from the Open Quantum Materials Database", "space_group": "C2/m", "cell": {"a": 12.257, "b": 4.663, "c": 9.053, "beta": 121.34}, "sites": [["Rb", "4i", 0.0623, 0, 0.3475], ["In", "4i", 0.361, 0, 0.9554], ["Sb", "4i", 0.2983, 0, 0.2354]]}}, "notes_on_the_results": {"notes": ["With a gap as narrow as this crystal's, r²SCAN+rVV10 can put the wrong valley lowest, as it does in Ge.", "The relaxed crystal is itself among the listed phases, one from OQMD.", "No moments survive from a start with parallel spins.", "The band gap is indirect, from a point near k = (1, 0.06, −0.5) to a point near k = (0.68, 0, −0.17). At their nearest, the two edges' k-points lie 0.25 Å⁻¹ apart. The least direct gap lies at a point near k = (0.75, 0, −0.22). Here k is in the reciprocal axes of the conventional cell.", "In r²SCAN+rVV10, a gap as narrow as this crystal's is often half the real one, or less."]}, "run_times": {"relaxation_and_ground_state": ["The learned potential PET-MAD, first guess at the structure, which DFT may not use (6 atoms): 10 s on 4 vCPUs (AMD EPYC).", "r²SCAN+rVV10 single point, 3 runs (6 atoms): from 5 s (60 k-points) to 9 s (48 k-points, spin-polarised) on 4 vCPUs, summing to 20 s.", "r²SCAN+rVV10 relaxation (6 atoms, 100 k-points, 7 steps): 18 s on 4 vCPUs (Intel Xeon 6975P-C).", "r²SCAN+rVV10 single point with band energies, 3 runs (6 atoms, 108 k-points): from 6 s (bands at 37 k-points) to 50 s (bands at 185 k-points) on 4 vCPUs, summing to 66 s.", "r²SCAN+rVV10 single point with band energies (6 atoms, 108 k-points, bands at 26 k-points): 3 s on one H100 GPU.", "r²SCAN+rVV10+SOC single point with band energies (6 atoms, 60 k-points, bands at 15 k-points): 11 s on 4 vCPUs (AMD EPYC).", "Together these used 8.3 vCPU-minutes and 3 s of an H100."]}}